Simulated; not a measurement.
{"formula": "TiF3", "space_group": "C2/c", "property": "relaxed structure and ground state", "method": {"name": "r²SCAN+U (U = 1.4 eV on Ti)", "program": "dft", "in_general": "The crystal is relaxed with density functional theory in a plane-wave PAW code, using r²SCAN+U, with spin. That is r²SCAN, a meta-GGA functional, with Dudarev's U of 1.4 eV on Ti, 1 eV on V, 1 eV on Cr, 1.7 eV on Mn, 2.5 eV on Fe, 2.3 eV on Co, 2.4 eV on Ni, 2.7 eV on Mo and 3 eV on W. DFT starts from a learned potential's guess (PET-MAD or PET-OMat) where that lies near the starting structure, and from the starting structure too where the guess goes far. A few collinear magnetic orders are tried wherever a moment survives, and the relaxation keeps the starting symmetry unless such an order, or an order of the orbitals, lowers it. All this is at 0 K, for perfectly ordered crystals, without zero-point energy, spin–orbit coupling or long-range dispersion forces. Each U acts on the metal's d orbitals, made orthogonal to its neighbours' orbitals. Shinagawa et al. fitted the values to oxides' enthalpies and cathodes' voltages (2026, arXiv:2611.35542), and we refitted V's and Fe's to measured enthalpies, since theirs act on other orbitals and are too strong on these. With a U the d electrons can settle in several states. So where a magnetic ion's electrons have a choice of orbitals, or a magnet has little or no gap, the DFT code searches for the lowest state within the cell. Where its orbitals have less symmetry than the crystal, the atoms are free to follow. Bonding puts some charge into orbitals that are formally empty, most often under 0.4 of an electron for each orbital and spin, but up to about 0.75 in those that point at the anions around trivalent or tetravalent Mn or Ni. So a d shell's printed occupations add up to more than its ion's count, by about 0.3 for a divalent ion in an oxide, 1 for a trivalent one, 2 for a tetravalent one, and 2 to 4.5 where it is formally empty.", "caveats": ["The reference energies of O₂, F₂, Cl₂ and each metal with a U, and most values of U, were fitted to measured formation enthalpies, which may have included this crystal's."]}, "caution": "Some of these results are doubtful; see the notes after them.", "values": {"volume_Å3_per_atom": 13.82, "density_g_per_cm3": 3.15, "formation_energy_eV_per_atom": -3.683, "band_gap_eV": 1.46, "least_direct_gap_eV": 1.5, "magnetic_order": "ferromagnetic", "net_spin_moment_μB_per_formula_unit": 1.0, "largest_atomic_spin_moment_μB": 0.72}, "structure": {"cell": {"a": 8.957, "b": 5.312, "c": 5.487, "beta": 122.1}, "sites": [["Ti", "4c", 0.25, 0.25, 0], ["F", "4e", 0, 0.6457, 0.25], ["F", "8f", 0.2007, 0.051, 0.2444]], "relaxed_in": "r²SCAN+U (U = 1.4 eV on Ti)", "starting_structure": "a measured one from the Crystallography Open Database", "before_relaxation": {"space_group": "R-3c", "cell": {"a": 5.434, "c": 13.642}, "sites": [["Ti", "6b", 0, 0, 0], ["F", "18e", 0.4397, 0, 0.25]]}}, "measured": ["Measured at an unlisted temperature, in space group R-3c: a = 5.434 Å and c = 13.642 Å (Hoppe and Becker, Zeitschrift für anorganische und allgemeine Chemie 568, 126, 1989; COD 1540115). The relaxed volume is 4.9% smaller. The relaxed crystal is less symmetric than the measured one: its cell's shape differs by strains of up to 4.0%, and its atoms are displaced by up to 0.24 Å."], "notes_on_the_results": {"notes": ["Relaxed TiF₃: space group C2/c, 8 atoms in the primitive cell, 13.82 Å³ per atom, 3.15 g/cm³", "The crystal began in space group R-3c with 8 atoms in the primitive cell, and lost some of that symmetry.", "Neighbours: Ti has 6 F (2 at 1.93, 2 at 1.98 and 2 at 2.02 Å) [TiF₆ octahedron]. F1 has 2 Ti at 1.98 Å (148° apart). F2 has 2 Ti at 1.93 and 2.02 Å (150° apart). The shortest Ti–Ti distance is 3.81 Å.", "DFT ends in this structure both from the starting structure and from a learned potential's guess.", "Formation energy: −3.683 eV per atom, from Ti's fitted energy and F₂'s fitted energy.", "Magnetism: ferromagnetic, with a net moment of 1.00 μB per formula unit (μ₀M = 0.211 T). The pairs that F bridges at over 140° are Ti–F–Ti at 3.82 Å (148 to 150°). The moments within atomic spheres, whose radii are about 0.4 of each atom's shortest bond and so grow with it, are Ti 0.72 μB.", "This is the lowest state found from 11 collinear starts. On the structure relaxed from parallel spins, rougher runs with fewer k-points give the states these energies in meV per Ti, by the share of Ti–Ti pairs that are opposed: parallel, 0; 1/6 at 3.82 Å and half at 5.21 Å, +1.4; 1/3 at 3.82 Å and all at 5.21 Å, +2.8; 1/3 at 3.82 Å and half at 5.21 Å, +3.8; all at 3.82 Å and none at 5.21 Å, +11.2. With each relaxed and with the full k-points, the best other state of short period lies 2.7 meV per Ti higher. An order that turns over less often, as with two layers up and two down, or unevenly, as with one spin in four, lies closer to parallel spins, at +1.4 meV per Ti with the full k-points, but isn't counted as the best other state. The list leaves out further states, from +5.2 up.", "Occupations of the d shells' natural orbitals, out of 1 for each spin, with U = 1.4 eV on Ti: Ti, majority 0.98, 0.19, 0.16, 0.11, 0.09 and minority 0.17, 0.15, 0.09, 0.08, 0.06.", "These electrons may settle in several states, and this is the lowest that a search found in this cell. Their orbitals have less symmetry than the starting structure, and the atoms were free to follow. A run that starts from free atoms' orbitals, with high parallel spins, ends instead in a metal. That lies 85 meV per atom above the lowest state that a search of the orbitals finds, with both on a starting guess that a learned potential had relaxed and DFT hadn't.", "Band gap (r²SCAN+U): 1.46 eV, indirect, from a point near k = (0.41, 0, −0.62) to the zone-boundary point k = (1, 0, 0). Both edges belong to the majority spin. The least direct gap within one spin is 1.50 eV, at the zone-boundary point k = (1, 0, 0). Here k is in the reciprocal axes of the conventional cell."]}, "run_times": {"this_calculation": ["r²SCAN+U single point (8 atoms, 108 k-points, spin-polarised): 9 s on 4 vCPUs (AMD EPYC).", "r²SCAN+U search for the lowest filling of the orbitals, 5 runs (8 atoms, 3×3×3 k-mesh, spin-polarised, light settings): 12 to 59 s each on 4 vCPUs (AMD EPYC), summing to 3.1 min.", "r²SCAN+U single point, 23 runs: from 6 s (8 atoms, 60 k-points, light settings) to 20 s (8 atoms, 100 k-points, spin-polarised) on 4 vCPUs (AMD EPYC), summing to 4.1 min.", "r²SCAN+U single point, 2 runs (32 atoms, 16 k-points, spin-polarised, light settings): 7 to 19 s each on 16 vCPUs.", "r²SCAN+U relaxation, 4 runs (8 atoms, spin-polarised): from 15 s (48 k-points, 8 steps) to 84 s (108 k-points, 24 steps) on 4 vCPUs (AMD EPYC), summing to 2.4 min.", "r²SCAN+U relaxation, 5 runs (spin-polarised): from 18 s (8 atoms, 7×7×7 k-mesh, 2 steps) to 52 s (32 atoms, 98 k-points, 3 steps) on 16 vCPUs (AMD EPYC), summing to 3.0 min.", "r²SCAN+U single point with band energies, 2 runs (8 atoms, 392 k-points, spin-polarised): 12 s (bands at 22 k-points) and 14 s (bands at 262 k-points) on 16 vCPUs (AMD EPYC).", "Together these used 1.7 vCPU-hours."]}}